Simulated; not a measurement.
{"formula": "BaGaF5", "space_group": "P2_12_12_1", "property": "spin–orbit splittings at the band edges", "method": {"name": "r²SCAN with spin–orbit coupling", "program": "dft", "known_error": "In our tests on 11 semiconductors with no atom heavier than tellurium, r²SCAN's split-off energies were typically 5% under the measured ones (in Carrier and Wei, arXiv:cond-mat/0403409), while its gaps are usually too narrow, and its spin splittings have had only one test against measurement (Sakano et al., arXiv:1205.3005)."}, "notes": ["The bands, and so the gap, were made self-consistent with spin–orbit coupling, with no atom moved.", "Coordinates of k are in the reciprocal axes of the conventional cell.", "The remaining notes are on the crystal's structure and ground state.", "The gap of a halide in r²SCAN is typically 25 to 35% too narrow, by our tests."], "caution": "The crystal's structure or ground state is in some doubt; see the notes after the results.", "structure": {"cell": {"a": 4.93, "b": 5.679, "c": 13.933}, "sites": [["Ba", "4a", 0.2243, 0.1561, 0.1586], ["Ga", "4a", 0.1802, 0.1428, 0.4152], ["F", "4a", 0.0158, 0.8619, 0.002], ["F", "4a", 0.0356, 0.8945, 0.4846], ["F", "4a", 0.1189, 0.648, 0.1701], ["F", "4a", 0.1612, 0.0731, 0.8295], ["F", "4a", 0.1905, 0.6018, 0.8447]], "relaxed_in": "r²SCAN", "starting_structure": "a measured one from the Crystallography Open Database"}, "values": {"r²SCAN_gap_without_the_coupling_eV": 7.11, "r²SCAN_gap_with_the_coupling_eV": 7.1, "valence_top_at": "near k = (0, 0, 0.33)", "conduction_bottom_at": "Γ", "valence_spin_splitting_meV": 2, "valence_spin_splitting_coefficient_α_eV_Å": "under 0.05", "conduction_spin_splitting_meV": 0, "conduction_spin_splitting_coefficient_α_eV_Å": "under 0.05"}, "ground_state": {"method": "r²SCAN", "program": "dft", "energy_above_hull_meV_per_atom": 0, "magnetic_order": "none"}, "notes_on_the_results": {"notes": ["Without the coupling, neither edge is a threefold level that lies clear of the other bands, so no split-off energy is given.", "Spins at the valence edge: the band's two branches lie 2.1 meV apart. The edge lies 0.075 Å⁻¹ from the zone-boundary point k = (0, 0, 0.5), where time reversal makes them meet, and under 1 meV higher than the band there. Near that point they have no splitting that is linear in k, or one with a coefficient under 0.05 eV Å.", "Spins at the conduction edge: the band's two branches lie within 1 meV of each other. Near Γ they have no splitting that is linear in k, or one with a coefficient under 0.05 eV Å.", "The remaining notes are on the crystal's structure and ground state.", "Learned potentials relaxed some other structures of this formula and put them higher, and DFT didn't calculate them, so one may still be lower."]}, "run_times": {"this_property": ["r²SCAN+SOC single point with band energies (28 atoms, 24 k-points, with a search for the band edges over many further k-points): 1.9 min on 16 vCPUs (AMD EPYC)."]}}